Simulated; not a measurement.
{"formula": "BaSc2(SeO3)4", "space_group": "P-1", "property": "surface energy and band edges", "of": {"face": "(0 1 -1)", "termination": "half a plane of Ba, with O at 0.71 Å beneath it as cut"}, "method": {"name": "r²SCAN on a slab", "program": "dft"}, "notes": ["The cut leaves half of one plane on each side, and a face that ends in a whole plane can have very different values.", "The cut breaks 6.7 Ba–O (2.73 to 3.09 Å) and 3.4 Se–O (1.68 Å) bonds per nm², for the two new faces together.", "The slab is bare and stoichiometric. A learned potential (PET-OMat) chose its cut and starting positions, from which r²SCAN relaxed it, with its middle held.", "The remaining notes are on the crystal's structure and ground state.", "The gap in r²SCAN is typically 20 to 30% too narrow, by our tests."], "caution": "Some of these results are doubtful; see the notes after them.", "values": {"surface_energy_J_per_m2": null, "ionisation_energy_eV": null, "electron_affinity_eV": null}, "structure": {"cell": {"a": 5.374, "b": 7.079, "c": 7.975, "alpha": 85.67, "beta": 89.52, "gamma": 85}, "sites": [["Ba", "1a", 0, 0, 0], ["Sc", "1b", 0, 0, 0.5], ["Sc", "1e", 0.5, 0.5, 0], ["Se", "2i", 0.0063, 0.5479, 0.735], ["Se", "2i", 0.4766, 0.1992, 0.687], ["O", "2i", 0.0231, 0.7119, 0.5721], ["O", "2i", 0.16, 0.6424, 0.8936], ["O", "2i", 0.2459, 0.9359, 0.2999], ["O", "2i", 0.2744, 0.03, 0.6782], ["O", "2i", 0.2976, 0.4155, 0.2095], ["O", "2i", 0.4368, 0.241, 0.895]], "relaxed_in": "r²SCAN", "starting_structure": "a calculated one from the Open Quantum Materials Database", "slab": {"atoms": 114, "thickness_A": 15.2, "surface_cell": {"a": 10.75, "b": 11.06, "gamma": 93.5}}}, "ground_state": {"method": "r²SCAN", "program": "dft", "energy_above_hull_meV_per_atom": 0, "magnetic_order": "none"}, "notes_on_the_results": {"notes": ["More than 3.5 Å below the face, neighbouring atoms move 0.6 Å against each other as the slab relaxes, so it may no longer be a piece of this crystal. So its figures are unreliable, and none is given as a value."], "on_the_method": {"known_error": "None applies, since it gives no value."}}, "run_times": {"this_property": ["The learned potential PET-OMat, first guess at the structure, which DFT may not use (19 atoms): 14 s on 4 vCPUs (AMD EPYC).", "The learned potential PET-OMat, screening and relaxations of candidate slabs, 3 runs (at most 128 atoms): from 4.4 min (1 face) to 19 min (14 faces) on 16 vCPUs (AMD EPYC), summing to 30 min.", "r²SCAN relaxation in a fixed cell, 4 runs (cell with vacuum): from 55 s (76 atoms, 4 k-points, 7 steps) to 2.8 min (114 atoms, 4 k-points, 9 steps) on 16 vCPUs (AMD EPYC), summing to 6.4 min.", "r²SCAN single point, 8 runs: from 11 s (38 atoms, 20 k-points) to 70 s (76 atoms, 9 k-points, cell with vacuum) on 16 vCPUs (AMD EPYC), summing to 4.8 min.", "r²SCAN single point with band energies (114 atoms, 9 k-points, bands at 17 k-points, cell with vacuum): 2.4 min on 16 vCPUs (AMD EPYC).", "r²SCAN single point with band energies, 2 runs (19 atoms, 24 k-points, bands at 1 k-point): 16 s each on 4 vCPUs (AMD EPYC).", "HSE06 single point with band energies (19 atoms, 24 k-points, bands at 5 k-points): 32 s on 16 vCPUs (AMD EPYC).", "HSE06 single point (76 atoms, 4 k-points, cell with vacuum): 41 min on 32 vCPUs (AMD EPYC).", "Together these used 34 vCPU-hours.", "These runs were for 3 cuts of its faces together."]}}